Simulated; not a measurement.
{"formula": "La2CoIr3Ge4", "space_group": "P-4m2", "property": "magnetic ground state among collinear orders", "method": {"name": "r²SCAN", "program": "dft", "known_error": "On metals of V to Ni other than oxides and halides in our tests, it told rightly whether a magnet has a net moment or is an antiferromagnet in 82 of 96, made strong magnets' net moments 14% too large on average, and gave moments to 13 of 22 that have no magnetic order. Its competing phases and elements may have used any of our builds. Put on one zero, their energies agreed within 0.13 meV per atom in nine of ten, but about one magnetic run in fifty ended in another state."}, "notes": ["The moments are spins alone, and a site's is that within a sphere whose radius is about 0.4 of its atom's shortest bond.", "The values with spin–orbit coupling rest on a further run, with no atom moved and the spins started along c. All the others leave it out.", "r²SCAN puts the magnetic metals Cr, Fe and Co too low in energy beside many of their compounds, so one that has been made can seem unstable, most of all where that element is among its competing phases.", "Plain r²SCAN's moments in the antiferromagnetic metals that we tested were about right where the measured ones are large, but 1 to 2 μB too high where those are about 2 μB or less. Plain r²SCAN also gives moments, small or large, to many metals that have no magnetic order."], "caution": "Some of these results are doubtful; see the notes after them.", "values": {"magnetic_order": "antiferromagnetic", "kind_of_order_is_decided_in_this_method": true, "net_moment_μB_per_formula_unit": 0.0, "site_moments_μB": {"Co": [1.31, -1.31]}, "with_spin_orbit": {"sizes_of_spin_moments_μB": {"Co": 1.3}}, "without_it_on_the_same_k_points": {"sizes_of_spin_moments_μB": {"Co": 1.31}}, "list_of_orders": [{"order": "the ground state's order (spins opposed in all of the Co–Co pairs at 4.33 Å and none at 9.88 Å)", "energy_meV_per_magnetic_atom": -30}, {"order": "spins opposed in all of the Co–Co pairs at 4.33 Å and half at 9.88 Å", "energy_meV_per_magnetic_atom": -26}, {"order": "spins opposed in all of the Co–Co pairs at 4.33 Å and all at 9.88 Å", "energy_meV_per_magnetic_atom": -24}, {"order": "spins opposed in none of the Co–Co pairs at 4.33 Å and all at 9.88 Å", "energy_meV_per_magnetic_atom": -4.4}, {"order": "parallel spins", "energy_meV_per_magnetic_atom": 0}]}, "structure": {"cell": {"a": 4.328, "c": 9.879}, "sites": [["La", "2g", 0, 0.5, 0.2489], ["Co", "1a", 0, 0, 0], ["Ir", "1b", 0.5, 0.5, 0], ["Ir", "2g", 0, 0.5, 0.6269], ["Ge", "1c", 0.5, 0.5, 0.5], ["Ge", "1d", 0, 0, 0.5], ["Ge", "2g", 0, 0.5, 0.8786]], "relaxed_in": "r²SCAN", "starting_structure": "a calculated one from the Alexandria database"}, "ground_state": {"method": "r²SCAN", "program": "dft", "energy_above_hull_meV_per_atom": 35}, "notes_on_the_results": {"notes": ["By their coarse meshes of k-points, the list's energies can be several meV off.", "Spins are opposed in all of the Co–Co pairs at 4.33 Å and in none at 6.12 Å. The spins form alternating (110) layers, 3.1 Å apart.", "This is the lowest state found from eight collinear starts. The list's distances and energies, per Co, are from rougher runs with fewer k-points, on the structure relaxed from parallel spins. With the full k-points, and relaxed only where that promised a gain, this state lies 26 meV per Co below parallel spins. Relaxing this order promised next to no gain, so its structure is the one to which the parallel start relaxed. The list leaves out further states, from +14.6 up."]}}